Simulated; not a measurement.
{"formula": "TlBaPuCl6", "space_group": "Cc", "property": "magnetic ground state among collinear orders", "method": {"name": "r²SCAN+U (U = 1 eV on Pu)", "program": "dft", "known_error": "Our tests don't give its error for the magnetic order of a compound of Np or Pu, and it can choose the wrong order, or give one to a crystal that really has none."}, "notes": ["The moments are spins alone, and a site's is that within a sphere whose radius is about 0.4 of its atom's shortest bond.", "The values with spin–orbit coupling rest on a further run, with no atom moved and the spins started along c. All the others leave it out. A small change in an actinide's spin doesn't show that the coupling matters little.", "The moments on plutonium are the spins alone, without the orbital moment, which opposes the spin and is usually as large or larger. The real moments on plutonium, and their order, may be quite different, or they may vanish. With five 5f electrons plutonium's real moment is about 1 μB at most, and with six it is zero, so a larger spin here doesn't mean a larger real moment.", "With spin–orbit coupling a gap in r²SCAN+U is usually too narrow, so it needn't be nearer the real one than the gap without."], "caution": "Some of these results are doubtful; see the notes after them.", "structure": {"cell": {"a": 7.669, "b": 13.329, "c": 10.501, "beta": 90.01}, "sites": [["Tl", "4a", 0, 0.0001, 0], ["Ba", "4a", 0.0001, 0.3339, 0.7152], ["Pu", "4a", 0.4991, 0.1676, 0.6539], ["Cl", "4a", 0.077, 0.4919, 0.9999], ["Cl", "4a", 0.1981, 0.2151, 0.996], ["Cl", "4a", 0.2177, 0.2067, 0.5021], ["Cl", "4a", 0.2766, 0.0235, 0.7499], ["Cl", "4a", 0.3217, 0.3717, 0.2525], ["Cl", "4a", 0.3994, 0.3496, 0.7506]], "relaxed_in": "r²SCAN+U (U = 1 eV on Pu)", "starting_structure": "a calculated one from the Alexandria database"}, "values": {"magnetic_order": "ferromagnetic", "kind_of_order_is_decided_in_this_method": false, "net_moment_μB_per_formula_unit": 5.0, "magnetisation_T": 0.22, "site_moments_μB": {"Pu": 4.72}, "with_spin_orbit": {"sizes_of_spin_moments_μB": {"Pu": 4.56}, "net_spin_moment_μB_per_formula_unit": 4.85}, "without_it_on_the_same_k_points": {"sizes_of_spin_moments_μB": {"Pu": 4.72}, "net_spin_moment_μB_per_formula_unit": 5.0}, "list_of_orders": [{"order": "parallel spins", "energy_meV_per_magnetic_atom": 0}, {"order": "spins opposed in none of the Pu–Pu pairs at 6.86 Å and all at 6.89 Å", "energy_meV_per_magnetic_atom": 0.1}, {"order": "spins opposed in half of the Pu–Pu pairs at 6.86 Å and none at 6.89 Å", "energy_meV_per_magnetic_atom": 0.1}, {"order": "spins opposed in half of the Pu–Pu pairs at 6.86 Å and half at 6.89 Å", "energy_meV_per_magnetic_atom": 0.1}, {"order": "spins opposed in all of the Pu–Pu pairs at 6.86 Å and all at 6.89 Å", "energy_meV_per_magnetic_atom": 0.2}]}, "ground_state": {"method": "r²SCAN+U", "program": "dft", "energy_above_hull_meV_per_atom": 59}, "notes_on_the_results": {"notes": ["By their coarse meshes of k-points, the list's energies can be several meV off.", "The lowest orders that were compared lie within 1 meV per magnetic atom of each other, so in this method the crystal would order only below about 10 K, if at all, unless other pairs of spins couple more strongly.", "The crystal's relaxation moved far from the starting structure.", "The crystal's structure is within 0.1 Å of space group P31c.", "The crystal's relaxation began in space group P-31c with 18 atoms in the primitive cell, and didn't keep that symmetry.", "The magnetic order is undecided, since the lowest states are too close to rank with confidence. One of them has opposed spins and no net moment, and the values are for another.", "This is the lowest state found from 14 collinear starts. The list's distances and energies, per Pu, are from rougher runs with fewer k-points, on the structure relaxed from parallel spins. The list leaves out further states, from +0.2 up.", "The electrons with a U may settle in several states, and this is the lowest that a search found in this cell. The orbitals with a U have less symmetry than the starting structure, and the atoms were free to follow. An order of f orbitals can distort a crystal far more here than it really does."]}}